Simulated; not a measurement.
{"material": "amorphous SiO₂/largely crystalline HfO₂ with an oxide layer of 75% In and 25% Lu", "family": "dipole layers between amorphous silica and largely crystalline hafnia", "design": {"dopant": "In", "codopant": "Lu", "share": 25}, "added_cations_1e14_per_cm2": {"In": 5.44, "Lu": 1.81}, "method": "Learned potentials made this structure. NEP89 quenched the two films, and PET-MAD relaxed them, and then, with every mass set to 25 u, melted the middle of the stack at 5000 K, held it at 3200 K for 4.5 ps, cooled it to 1400 K in 9 ps and then to 100 K, and relaxed it. r²SCAN at 500 eV (PAW, Γ point, dipole correction) then relaxed it for up to 12 steps, towards 0.12 eV/Å. Atoms tagged 0 stayed where the potentials put them, and those tagged 2 moved as one body. The undoped stacks' and crystalline oxides' values were calculated beforehand in the DFT code, with the same PAW files. A threshold shift is the vacuum step of a blank, which is the same stack with a layer of HfO₂, less this stack's.", "check_against_measurements": "This method missed its check: for six elements, differences between mean shifts were 0.32 V off, where 0.25 was allowed and predicting no change gives 0.44. That supports a large change's direction, and not its size. The other quantities are unchecked. No measured shift was compared for In. No measured shift was compared for Lu.", "limits": "There is no silicon channel, gate metal or fixed charge, and the layer was put at the interface by hand. The potentials have no explicit long-range electrostatics. PET-MAD's energies favour large dipoles more than r²SCAN's do, so it probably exaggerates differences between layers. The slab's free faces can set its gap. The melt's height is fixed by an assumed volume for each oxide, which the added thickness mostly repeats.", "note": "This is one small glass. Its step scatters from glass to glass by 0.6 to 1.2 V, depending on the layer, so only the mean of many is a prediction. A state's shares are as the DFT code divides it among the atoms, and another division would give other shares.", "zero_of_the_shifts": "The blank only adds HfO₂ to HfO₂, which should shift nothing, yet its vacuum step lies 0.26 ± 0.05 V from that of the stack with no layer, for an unknown cause. So the zero of these shifts is unsure by about that much, and those from the blank were mostly more negative than the measured ones. This layer's mean shift is negative from the blank and positive from the stack with no layer, so the calculation doesn't show which way it moves a threshold.", "threshold_shift_of_all_cells_V": {"mean": -0.205, "standard_error": 0.072, "cells": 127, "mean_from_the_stack_with_no_layer": 0.057}, "r2SCAN": {"vacuum_step_hafnia_less_silica_eV": -1.742, "slab_gap_eV": 2.141, "highest_filled_state_shares": {"Si": 0.04, "O": 0.96, "Hf": 0.0, "In": 0.01, "Lu": 0.0}, "lowest_empty_state_shares": {"Si": 0.03, "O": 0.52, "Hf": 0.07, "In": 0.38, "Lu": 0.0}, "threshold_shift_V": -0.19, "largest_force_left_eV_per_angstrom": 0.059, "dopants": {"In": {"effective_coordination_number": 4.66, "oxygen_bond_angstrom": 2.131, "share_of_its_oxygens_on_Si": 0.37, "share_of_its_oxygens_on_Hf": 0.78}, "Lu": {"effective_coordination_number": 5.52, "oxygen_bond_angstrom": 2.212, "share_of_its_oxygens_on_Si": 0.33, "share_of_its_oxygens_on_Hf": 0.89}}, "Si_O_Si_bridges": 39, "oxygens_on_one_Si": 18, "O_O_bonds": 0}, "structure_from_the_learned_potentials": {"cell_angstrom": [10.5, 10.5, 29.0], "elements": "Si O O O O Si Si O O O Si O Si O O Si Si O Si Si O O O O O O O Si O O Si O O O O O O O Si O Si Si O O Si O Si O O O O Si O O O O Si O O O Si O O Si O O Si O O Si Si Si O Hf Hf O O O O O O O O Hf O Hf O O O O O Hf O Hf O Hf O O O O O Hf Hf O O Hf Hf O O O O O Hf Hf O O O O Hf Hf O O O O Hf Hf O O O O Hf Hf O O Hf Hf O Hf Hf O O O Hf O In O In O O O O O Lu O In In O O Lu O In O O In", "tags": "00000101101101110010101010110010110000110110010101101101111000011010010022122212111111222121212112212111221211122211112212211211122222211221221111111111111111111111", "positions_angstrom": [[2.89, 8.423, 5.758], [7.888, 6.806, 6.106], [8.286, 2.009, 7.085], [9.665, 8.575, 5.61], [4.387, 8.602, 5.183], [0.95, 5.859, 15.348], [6.776, 9.222, 8.64], [0.862, 4.29, 15.56], [10.36, 6.744, 14.499], [8.072, 8.752, 7.776], [2.545, 9.448, 10.828], [3.356, 2.351, 10.638], [1.938, 3.24, 6.825], [6.945, 0.056, 9.497], [6.568, 7.144, 12.331], [8.591, 5.621, 9.888], [1.843, 8.073, 8.299], [3.144, 2.26, 6.346], [8.811, 10.355, 12.304], [1.388, 6.0, 6.3], [5.976, 2.771, 10.848], [4.971, 0.527, 5.593], [2.293, 8.751, 12.323], [1.742, 9.541, 5.401], [9.706, 4.693, 10.561], [8.966, 5.626, 8.295], [8.669, 7.086, 10.653], [0.425, 3.945, 11.33], [0.643, 9.047, 7.758], [0.4, 2.81, 6.521], [0.188, 1.036, 10.13], [2.182, 4.626, 6.062], [2.254, 8.192, 9.839], [1.202, 6.622, 16.723], [7.006, 9.18, 5.348], [5.868, 2.868, 6.037], [1.496, 6.551, 7.831], [10.315, 5.756, 6.002], [5.844, 6.654, 13.653], [6.441, 8.078, 9.789], [8.16, 8.385, 6.181], [7.268, 1.676, 14.409], [8.34, 6.009, 19.453], [10.125, 0.452, 6.13], [8.85, 5.644, 6.671], [0.147, 3.886, 12.886], [0.329, 9.528, 6.22], [4.358, 4.504, 9.624], [4.987, 1.571, 8.097], [8.26, 1.102, 13.236], [4.568, 5.793, 13.061], [9.874, 1.693, 7.102], [1.458, 0.05, 10.385], [6.041, 2.602, 13.847], [2.157, 7.042, 5.323], [6.714, 5.754, 14.671], [7.336, 7.905, 11.132], [0.524, 2.43, 10.79], [9.922, 9.572, 13.206], [5.635, 9.435, 7.513], [4.702, 1.822, 6.504], [6.578, 3.609, 8.399], [3.113, 8.473, 7.375], [3.566, 5.235, 14.202], [1.892, 4.555, 10.818], [1.97, 3.516, 8.41], [2.887, 3.722, 9.803], [10.328, 1.296, 8.587], [8.047, 4.34, 6.207], [5.945, 4.044, 9.781], [7.188, 3.207, 6.929], [5.518, 9.542, 5.899], [3.47, 2.204, 21.99], [10.47, 0.734, 23.383], [9.111, 2.167, 18.204], [6.966, 2.204, 21.994], [5.215, 4.691, 23.759], [5.221, 7.132, 23.81], [5.281, 8.682, 20.157], [5.222, 9.941, 23.756], [8.417, 0.217, 18.492], [5.415, 0.385, 18.179], [8.662, 8.59, 20.161], [4.832, 2.333, 18.335], [4.036, 0.833, 13.829], [1.753, 2.592, 18.65], [10.467, 4.732, 21.802], [10.464, 7.455, 21.997], [10.475, 9.983, 21.798], [8.029, 2.927, 15.204], [1.722, 9.938, 23.753], [3.171, 2.108, 15.135], [3.467, 4.732, 21.804], [1.811, 7.734, 18.217], [10.468, 2.206, 21.996], [6.996, 4.444, 19.457], [1.581, 8.896, 20.07], [3.468, 7.453, 22.0], [8.716, 4.691, 23.758], [9.948, 1.496, 16.522], [6.972, 7.451, 21.991], [3.455, 5.242, 19.692], [0.76, 8.259, 13.633], [8.676, 3.375, 20.07], [1.722, 1.88, 23.806], [3.471, 0.734, 23.381], [6.355, 4.043, 15.818], [8.714, 7.136, 23.817], [6.939, 0.465, 15.455], [5.28, 3.41, 20.025], [0.312, 1.16, 19.114], [3.474, 9.978, 21.799], [6.968, 5.985, 23.386], [8.716, 3.321, 22.285], [7.095, 2.819, 17.963], [2.858, 9.374, 17.675], [3.3, 3.665, 13.787], [0.16, 9.027, 17.825], [6.967, 0.736, 23.385], [8.718, 8.571, 22.282], [3.388, 3.887, 18.223], [1.716, 4.688, 23.758], [8.722, 9.944, 23.75], [5.613, 5.994, 19.826], [6.952, 10.173, 17.302], [1.717, 8.569, 22.282], [1.828, 3.719, 20.251], [2.524, 1.636, 16.954], [6.42, 5.18, 17.439], [5.216, 1.884, 23.812], [5.217, 3.324, 22.284], [5.221, 8.569, 22.283], [1.712, 7.13, 23.812], [6.968, 9.981, 21.801], [10.463, 5.984, 23.388], [6.901, 7.567, 19.677], [3.33, 1.445, 19.392], [1.719, 3.322, 22.282], [3.465, 5.983, 23.389], [0.023, 3.671, 18.185], [8.716, 1.884, 23.812], [6.969, 4.729, 21.803], [10.22, 9.776, 19.618], [3.67, 6.775, 18.246], [5.139, 0.9, 9.905], [5.14, 7.901, 14.565], [10.289, 5.081, 19.737], [4.929, 2.667, 16.285], [9.456, 0.398, 10.952], [6.599, 8.199, 17.659], [4.354, 5.205, 15.621], [1.598, 6.18, 19.593], [1.118, 0.038, 16.495], [4.042, 10.009, 11.008], [3.694, 9.92, 19.55], [4.548, 2.581, 12.371], [7.668, 9.303, 11.908], [2.251, 6.174, 14.287], [10.284, 2.804, 14.642], [1.901, 9.121, 14.947], [3.76, 9.315, 13.818], [7.041, 5.166, 10.26], [1.404, 1.414, 14.637], [5.16, 6.797, 16.842]]}, "structure_after_r2SCAN": {"cell_angstrom": [10.5, 10.5, 29.0], "elements": "Si O O O O Si Si O O O Si O Si O O Si Si O Si Si O O O O O O O Si O O Si O O O O O O O Si O Si Si O O Si O Si O O O O Si O O O O Si O O O Si O O Si O O Si O O Si Si Si O Hf Hf O O O O O O O O Hf O Hf O O O O O Hf O Hf O Hf O O O O O Hf Hf O O Hf Hf O O O O O Hf Hf O O O O Hf Hf O O O O Hf Hf O O O O Hf Hf O O Hf Hf O Hf Hf O O O Hf O In O In O O O O O Lu O In In O O Lu O In O O In", "tags": "00000101101101110010101010110010110000110110010101101101111000011010010022122212111111222121212112212111221211122211112212211211122222211221221111111111111111111111", "positions_angstrom": [[2.89, 8.423, 5.758], [7.888, 6.806, 6.106], [8.286, 2.009, 7.085], [9.665, 8.575, 5.61], [4.387, 8.602, 5.183], [0.812, 5.726, 15.16], [6.776, 9.222, 8.64], [1.02, 4.111, 15.311], [10.136, 6.54, 14.361], [8.072, 8.752, 7.776], [2.492, 9.472, 10.828], [3.282, 2.315, 10.542], [1.938, 3.24, 6.825], [6.963, 0.07, 9.47], [6.536, 7.253, 12.339], [8.548, 5.668, 9.878], [1.843, 8.073, 8.299], [3.144, 2.26, 6.346], [8.77, 10.367, 12.311], [1.388, 6.0, 6.3], [5.917, 2.734, 10.824], [4.971, 0.527, 5.593], [2.14, 8.778, 12.29], [1.742, 9.541, 5.401], [9.709, 4.796, 10.542], [8.966, 5.626, 8.295], [8.599, 7.149, 10.636], [0.403, 4.004, 11.279], [0.643, 9.047, 7.758], [0.4, 2.81, 6.521], [0.17, 1.064, 10.133], [2.182, 4.626, 6.062], [2.258, 8.214, 9.833], [0.946, 6.487, 16.549], [7.006, 9.18, 5.348], [5.868, 2.868, 6.037], [1.496, 6.551, 7.831], [10.315, 5.756, 6.002], [5.649, 6.808, 13.566], [6.372, 8.106, 9.781], [8.16, 8.385, 6.181], [7.111, 1.724, 14.306], [7.901, 6.168, 19.214], [10.125, 0.452, 6.13], [8.85, 5.644, 6.671], [0.085, 3.991, 12.832], [0.329, 9.528, 6.22], [4.35, 4.494, 9.622], [4.987, 1.571, 8.097], [8.28, 1.155, 13.27], [4.367, 6.082, 12.839], [9.874, 1.693, 7.102], [1.445, 0.088, 10.35], [5.926, 2.605, 13.67], [2.157, 7.042, 5.323], [6.432, 5.815, 14.561], [7.274, 7.984, 11.123], [0.448, 2.475, 10.785], [9.773, 9.447, 13.197], [5.635, 9.435, 7.513], [4.702, 1.822, 6.504], [6.578, 3.609, 8.399], [3.113, 8.473, 7.375], [3.381, 5.37, 13.887], [1.884, 4.57, 10.793], [1.97, 3.516, 8.41], [2.878, 3.726, 9.781], [10.328, 1.296, 8.587], [8.047, 4.34, 6.207], [5.933, 4.019, 9.784], [7.188, 3.207, 6.929], [5.518, 9.542, 5.899], [3.029, 2.408, 21.704], [10.028, 0.938, 23.098], [8.681, 2.351, 17.928], [6.524, 2.408, 21.709], [4.774, 4.895, 23.474], [4.78, 7.336, 23.525], [4.858, 8.868, 19.882], [4.78, 10.145, 23.47], [8.001, 0.411, 18.243], [4.981, 0.557, 17.936], [8.234, 8.782, 19.876], [4.313, 2.479, 18.058], [3.668, 1.036, 13.808], [1.264, 2.772, 18.354], [10.026, 4.936, 21.517], [10.023, 7.659, 21.712], [10.034, 10.187, 21.513], [7.795, 2.991, 15.141], [1.281, 10.142, 23.468], [2.637, 2.464, 14.946], [3.026, 4.936, 21.519], [1.405, 7.85, 17.939], [10.026, 2.41, 21.711], [6.546, 4.607, 19.193], [1.16, 9.078, 19.784], [3.027, 7.657, 21.715], [8.274, 4.895, 23.473], [9.735, 1.638, 16.365], [6.531, 7.655, 21.706], [3.052, 5.403, 19.414], [0.606, 8.083, 13.531], [8.243, 3.527, 19.772], [1.281, 2.084, 23.521], [3.029, 0.938, 23.096], [6.034, 4.107, 15.68], [8.273, 7.34, 23.532], [6.691, 0.504, 15.287], [4.812, 3.579, 19.732], [-0.153, 1.372, 18.94], [3.033, 10.182, 21.514], [6.527, 6.189, 23.101], [8.275, 3.525, 22.0], [6.669, 3.007, 17.652], [2.464, 9.51, 17.424], [3.178, 3.823, 13.433], [-0.232, 9.148, 17.539], [6.526, 0.94, 23.1], [8.276, 8.775, 21.997], [2.922, 4.06, 17.939], [1.274, 4.892, 23.473], [8.281, 10.148, 23.465], [5.168, 6.158, 19.589], [6.529, 10.286, 17.134], [1.276, 8.773, 21.997], [1.356, 3.903, 19.951], [2.171, 1.777, 16.745], [5.982, 5.335, 17.247], [4.774, 2.088, 23.527], [4.776, 3.527, 21.999], [4.78, 8.773, 21.998], [1.27, 7.334, 23.527], [6.527, 10.185, 21.516], [10.022, 6.188, 23.103], [6.472, 7.722, 19.452], [2.841, 1.62, 19.153], [1.278, 3.526, 21.997], [3.024, 6.187, 23.104], [-0.443, 3.897, 17.858], [8.275, 2.088, 23.526], [6.528, 4.933, 21.518], [9.802, 9.957, 19.332], [3.275, 6.944, 17.992], [5.14, 0.869, 9.886], [4.914, 8.051, 14.487], [9.866, 5.281, 19.451], [4.508, 2.826, 16.017], [9.468, 0.412, 10.992], [6.218, 8.334, 17.449], [4.048, 5.321, 15.362], [1.192, 6.386, 19.368], [0.841, 0.109, 16.241], [3.983, 10.056, 11.087], [3.25, 10.096, 19.294], [4.385, 2.482, 12.3], [7.56, 9.419, 11.857], [2.007, 6.233, 14.035], [9.966, 2.801, 14.439], [1.641, 9.044, 14.86], [3.493, 9.51, 13.794], [7.025, 5.154, 10.268], [1.052, 1.418, 14.391], [4.779, 6.945, 16.595]]}, "run_times": ["melt and quench of 2 cells with the learned potential PET-MAD, 64 runs (164 atoms): 2,206 to 5,253 s each on 4 vCPUs (AMD EPYC, Intel Xeon).", "r²SCAN relaxation, 128 runs (164 atoms): 121 to 874 s each on 16 vCPUs (AMD EPYC, Intel Xeon).", "HSE06 single point, 4 runs (164 atoms): 380 to 559 s each on 16 vCPUs (AMD EPYC)."]}